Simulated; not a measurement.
{"material": "amorphous SiO₂/largely crystalline HfO₂ with an oxide layer of 50% La and 50% Tm", "family": "dipole layers between amorphous silica and largely crystalline hafnia", "design": {"dopant": "La", "codopant": "Tm", "share": 50}, "added_cations_1e14_per_cm2": {"La": 3.63, "Tm": 3.63}, "method": "Learned potentials made this structure. NEP89 quenched the two films, and PET-MAD relaxed them, and then, with every mass set to 25 u, melted the middle of the stack at 5000 K, held it at 3200 K for 4.5 ps, cooled it to 1400 K in 9 ps and then to 100 K, and relaxed it. r²SCAN in our DFT code at 500 eV (PAW, Γ point, dipole correction) then relaxed it for up to 12 steps, towards 0.12 eV/Å. Atoms tagged 0 stayed where the potentials put them, and those tagged 2 moved as one body. The undoped stacks' and crystalline oxides' values were calculated beforehand in our DFT code, with the same PAW files. A threshold shift is the vacuum step of a blank, which is the same stack with a layer of HfO₂, less this stack's. The learned potential is poor for open 4f shells, so it melted Lu in place of Tm, and only the DFT relaxation tells the two apart. There Tm is trivalent, with its 4f electrons held in the core, so their levels are left out of the gap.", "check_against_measurements": "This method missed its check: for six elements, differences between mean shifts were 0.32 V off, where 0.25 was allowed and predicting no change gives 0.44. That supports a large change's direction, and not its size. The other quantities are unchecked. No measured shift was compared for Tm.", "limits": "There is no silicon channel, gate metal or fixed charge, and the layer was put at the interface by hand. The potentials have no explicit long-range electrostatics. PET-MAD's energies favour large dipoles more than r²SCAN's do, so it probably exaggerates differences between layers. The slab's free faces can set its gap. The melt's height is fixed by an assumed volume for each oxide, which the added thickness mostly repeats.", "note": "This is one small glass. Its step scatters from glass to glass by 0.6 to 1.2 V, depending on the layer, so only the mean of many is a prediction. A state's shares are as our DFT code divides it among the atoms, and another division would give other shares.", "caution": "Some of these results are doubtful; see the notes after them.", "zero_of_the_shifts": "The blank only adds HfO₂ to HfO₂, which should shift nothing, yet its vacuum step lies 0.26 ± 0.05 V from that of the stack with no layer, for an unknown cause. So the zero of these shifts is unsure by about that much, and those from the blank were mostly more negative than the measured ones.", "threshold_shift_of_all_cells_V": {"mean": -0.441, "standard_error": 0.075, "cells": 128, "mean_from_the_stack_with_no_layer": -0.177}, "r2SCAN": {"vacuum_step_hafnia_less_silica_eV": -2.847, "slab_gap_eV": 3.584, "highest_filled_state_shares": {"O": 0.94, "Si": 0.04, "Hf": 0.0, "La": 0.02, "Tm": 0.0}, "lowest_empty_state_shares": {"O": 0.39, "Si": 0.0, "Hf": 0.61, "La": 0.0, "Tm": 0.0}, "threshold_shift_V": 0.848, "largest_force_left_eV_per_angstrom": 0.806, "dopants": {"La": {"effective_coordination_number": 4.34, "oxygen_bond_angstrom": 2.363, "share_of_its_oxygens_on_Si": 0.67, "share_of_its_oxygens_on_Hf": 0.33}, "Tm": {"effective_coordination_number": 4.95, "oxygen_bond_angstrom": 2.181, "share_of_its_oxygens_on_Si": 0.29, "share_of_its_oxygens_on_Hf": 0.71}}, "Si_O_Si_bridges": 42, "oxygens_on_one_Si": 12, "O_O_bonds": 0}, "HSE06_on_that_structure": {"vacuum_step_hafnia_less_silica_eV": -3.048, "slab_gap_eV": 4.604}, "structure_from_the_learned_potentials": {"cell_angstrom": [10.5, 10.5, 29.0], "elements": "O O O O Si O O Si O O O Si O O Si O O Si O O O O O O O O O O Si O Si O Si O O Si O Si O O O O Si O Si O O Si O O Si Si Si O O Si O O O O O Si Si O Si Si O Si Si Si O O O O O O O O O O O Hf Hf O Hf Hf O O O O O O O O O O O O O Hf O Hf O Hf O O O Hf O O O O Hf O O O O O Hf O Hf O Hf Hf Hf Hf Hf Hf Hf Hf O O O Hf Hf O O Hf O O O Hf O Hf O O La Tm O O Tm La Tm O Tm O O O O O La O O La", "tags": "10111101010011110011001101001001100010001001010101010111000000010100100111211111222121211122212122222212121112221111221211211111212212222222111211111111111111111111", "positions_angstrom": [[1.521, 1.811, 9.963], [8.316, 8.392, 5.364], [6.089, 1.853, 12.631], [2.314, 1.332, 12.636], [2.721, 1.645, 11.104], [10.485, 3.209, 11.976], [6.318, 6.711, 5.185], [6.431, 0.77, 13.759], [1.421, 1.264, 5.439], [6.194, 1.421, 10.002], [6.534, 1.057, 5.864], [5.37, 5.598, 5.877], [5.674, 9.298, 9.991], [4.061, 4.923, 9.426], [9.869, 9.903, 10.544], [9.478, 0.993, 10.703], [9.181, 1.003, 5.505], [1.27, 0.757, 8.736], [9.969, 9.225, 12.019], [8.026, 2.965, 11.416], [0.269, 9.429, 5.64], [5.67, 9.144, 5.672], [10.199, 2.777, 14.541], [3.809, 7.449, 9.249], [2.613, 5.385, 7.48], [5.856, 3.924, 11.006], [7.86, 4.992, 8.041], [8.038, 2.604, 7.222], [4.274, 4.424, 10.932], [3.978, 0.631, 5.64], [2.709, 4.539, 6.096], [9.13, 5.932, 10.159], [5.044, 7.826, 10.31], [3.137, 3.019, 6.393], [5.168, 0.045, 7.937], [8.206, 8.943, 8.264], [4.539, 8.092, 11.859], [0.126, 0.5, 6.023], [1.202, 4.577, 5.504], [2.591, 0.856, 7.809], [3.466, 3.061, 11.135], [9.595, 8.329, 7.686], [6.825, 8.054, 5.947], [4.039, 5.395, 12.162], [2.78, 1.459, 6.308], [3.754, 0.573, 10.355], [8.992, 4.563, 5.702], [10.447, 4.006, 13.421], [10.44, 6.802, 5.711], [5.741, 1.372, 15.116], [10.389, 5.257, 6.184], [5.478, 8.34, 13.143], [3.793, 6.082, 8.321], [0.746, 9.938, 9.625], [9.58, 3.429, 9.46], [6.511, 2.454, 11.194], [3.939, 5.173, 5.208], [8.042, 10.459, 7.699], [7.034, 8.044, 7.576], [0.086, 0.824, 7.635], [4.993, 6.322, 7.278], [9.786, 8.22, 6.07], [7.77, 4.099, 6.692], [8.584, 9.133, 9.834], [9.235, 4.966, 8.911], [5.134, 0.242, 9.551], [6.305, 4.276, 6.033], [5.329, 0.082, 6.314], [9.529, 2.599, 10.833], [7.97, 1.132, 6.587], [10.423, 5.112, 7.819], [6.194, 6.738, 10.368], [10.028, 5.268, 18.066], [4.87, 1.715, 17.822], [5.624, 7.034, 23.76], [9.826, 7.044, 20.053], [4.38, 3.409, 20.091], [4.936, 8.941, 17.803], [7.503, 8.363, 18.879], [9.445, 1.694, 18.127], [8.387, 1.783, 21.998], [1.667, 8.78, 23.387], [4.253, 0.031, 22.287], [6.934, 0.216, 19.723], [9.5, 3.533, 22.287], [5.594, 1.767, 19.762], [5.665, 5.277, 21.804], [1.974, 8.572, 17.831], [8.494, 7.465, 16.152], [1.891, 7.067, 19.931], [8.066, 7.029, 23.813], [2.814, 0.03, 23.811], [3.138, 5.281, 21.999], [3.26, 0.208, 16.052], [0.373, 7.032, 23.759], [7.019, 3.2, 19.497], [5.624, 3.53, 23.762], [0.416, 8.779, 21.802], [2.815, 3.53, 23.815], [1.666, 5.28, 23.387], [8.066, 0.03, 23.811], [6.919, 8.779, 23.388], [1.755, 3.446, 19.747], [1.667, 1.778, 23.387], [3.89, 6.632, 16.504], [0.415, 5.281, 21.8], [1.567, 0.074, 19.321], [0.734, 8.738, 19.713], [4.743, 7.086, 19.831], [3.137, 1.782, 21.998], [8.389, 8.78, 21.998], [8.386, 5.281, 21.997], [3.116, 3.487, 18.033], [7.999, 0.445, 14.079], [1.676, 1.982, 17.697], [4.939, 4.471, 17.77], [8.065, 3.532, 23.814], [5.665, 1.772, 21.805], [5.169, 0.14, 16.685], [0.414, 1.772, 21.803], [1.656, 10.491, 17.153], [9.715, 0.025, 20.206], [6.917, 1.779, 23.389], [8.906, 7.059, 18.058], [5.736, 8.956, 19.693], [0.8, 5.286, 19.69], [0.521, 1.827, 19.594], [8.548, 3.768, 18.332], [4.252, 3.532, 22.291], [8.471, 10.287, 18.54], [2.815, 7.03, 23.812], [5.665, 8.778, 21.804], [4.473, 0.018, 20.182], [9.503, 0.031, 22.286], [6.918, 5.28, 23.389], [3.137, 8.78, 21.997], [0.374, 3.532, 23.756], [4.252, 7.032, 22.288], [5.625, 0.032, 23.76], [0.374, 0.031, 23.759], [9.963, 8.935, 18.096], [3.278, 7.154, 18.234], [4.735, 7.732, 14.422], [9.503, 7.031, 22.285], [7.468, 5.609, 18.317], [1.535, 4.216, 13.816], [9.05, 8.723, 13.938], [5.616, 3.371, 16.056], [5.638, 9.932, 13.424], [2.307, 5.315, 18.183], [5.813, 5.058, 19.598], [7.609, 5.682, 11.752], [8.968, 1.548, 15.739], [9.738, 3.562, 20.094], [1.882, 2.136, 14.546], [5.675, 4.988, 14.801], [3.322, 3.313, 15.91], [7.335, 0.098, 16.886], [7.79, 3.208, 16.563], [7.039, 7.744, 13.216], [3.399, 5.587, 14.302], [9.461, 5.262, 13.397], [0.314, 0.308, 15.728], [6.17, 6.812, 15.995]]}, "structure_after_r2SCAN": {"cell_angstrom": [10.5, 10.5, 29.0], "elements": "O O O O Si O O Si O O O Si O O Si O O Si O O O O O O O O O O Si O Si O Si O O Si O Si O O O O Si O Si O O Si O O Si Si Si O O Si O O O O O Si Si O Si Si O Si Si Si O O O O O O O O O O O Hf Hf O Hf Hf O O O O O O O O O O O O O Hf O Hf O Hf O O O Hf O O O O Hf O O O O O Hf O Hf O Hf Hf Hf Hf Hf Hf Hf Hf O O O Hf Hf O O Hf O O O Hf O Hf O O La Tm O O Tm La Tm O Tm O O O O O La O O La", "tags": "10111101010011110011001101001001100010001001010101010111000000010100100111211111222121211122212122222212121112221111221211211111212212222222111211111111111111111111", "positions_angstrom": [[1.513, 1.859, 9.916], [8.316, 8.392, 5.364], [6.075, 2.213, 12.656], [2.324, 1.235, 12.487], [2.743, 1.586, 10.986], [10.51, 3.175, 11.892], [6.318, 6.711, 5.185], [6.273, 0.85, 13.479], [1.421, 1.264, 5.439], [6.163, 1.312, 10.092], [6.534, 1.057, 5.864], [5.37, 5.598, 5.877], [5.534, 9.178, 10.006], [4.141, 4.773, 9.212], [9.876, 9.876, 10.532], [9.491, 0.964, 10.683], [9.181, 1.003, 5.505], [1.27, 0.757, 8.736], [9.972, 9.149, 11.982], [8.054, 2.945, 11.356], [0.269, 9.429, 5.64], [5.67, 9.144, 5.672], [10.167, 2.734, 14.415], [3.684, 7.342, 9.357], [2.613, 5.385, 7.48], [5.934, 3.964, 10.803], [7.86, 4.992, 8.041], [8.038, 2.604, 7.222], [4.324, 4.319, 10.71], [3.978, 0.631, 5.64], [2.709, 4.539, 6.096], [9.111, 5.909, 10.176], [4.89, 7.75, 10.416], [3.137, 3.019, 6.393], [5.168, 0.045, 7.937], [8.206, 8.943, 8.264], [4.355, 8.007, 12.013], [0.126, 0.5, 6.023], [1.202, 4.577, 5.504], [2.591, 0.856, 7.809], [3.643, 2.909, 11.014], [9.595, 8.329, 7.686], [6.825, 8.054, 5.947], [3.892, 5.355, 11.819], [2.78, 1.459, 6.308], [3.675, 0.453, 10.247], [8.992, 4.563, 5.702], [10.419, 3.978, 13.313], [10.44, 6.802, 5.711], [5.358, 1.176, 14.778], [10.389, 5.257, 6.184], [5.434, 8.678, 13.053], [3.793, 6.082, 8.321], [0.767, 9.935, 9.633], [9.588, 3.415, 9.405], [6.529, 2.498, 11.116], [3.939, 5.173, 5.208], [8.042, 10.459, 7.699], [7.034, 8.044, 7.576], [0.086, 0.824, 7.635], [4.993, 6.322, 7.278], [9.786, 8.22, 6.07], [7.77, 4.099, 6.692], [8.565, 9.134, 9.833], [9.235, 4.966, 8.911], [5.107, 0.156, 9.55], [6.305, 4.276, 6.033], [5.329, 0.082, 6.314], [9.542, 2.568, 10.757], [7.97, 1.132, 6.587], [10.423, 5.112, 7.819], [6.054, 6.693, 10.491], [9.708, 4.968, 17.675], [4.42, 1.357, 17.436], [5.251, 6.735, 23.32], [9.474, 6.756, 19.664], [4.024, 3.11, 19.643], [4.507, 8.656, 17.428], [7.11, 8.044, 18.412], [9.029, 1.432, 17.722], [8.013, 1.484, 21.558], [1.293, 8.481, 22.947], [3.88, -0.268, 21.847], [6.586, -0.092, 19.319], [9.127, 3.234, 21.847], [5.23, 1.444, 19.282], [5.291, 4.978, 21.364], [1.612, 8.308, 17.404], [8.275, 7.195, 15.816], [1.531, 6.794, 19.484], [7.692, 6.73, 23.373], [2.441, -0.268, 23.371], [2.764, 4.982, 21.559], [2.749, 0.037, 15.576], [-0.0, 6.734, 23.319], [6.648, 2.912, 19.076], [5.251, 3.231, 23.322], [0.043, 8.48, 21.362], [2.441, 3.231, 23.375], [1.292, 4.981, 22.947], [7.692, -0.269, 23.371], [6.545, 8.48, 22.948], [1.402, 3.127, 19.322], [1.293, 1.479, 22.947], [3.51, 6.582, 15.949], [0.041, 4.982, 21.36], [1.217, -0.175, 18.889], [0.387, 8.482, 19.295], [4.372, 6.791, 19.391], [2.764, 1.483, 21.558], [8.015, 8.481, 21.558], [8.012, 4.983, 21.557], [2.84, 3.155, 17.654], [7.797, 0.474, 13.869], [1.229, 1.735, 17.188], [4.607, 4.279, 17.337], [7.692, 3.233, 23.374], [5.291, 1.474, 21.365], [4.717, -0.237, 16.113], [0.041, 1.473, 21.363], [1.231, 10.217, 16.742], [9.357, -0.264, 19.769], [6.544, 1.48, 22.949], [8.614, 6.753, 17.713], [5.363, 8.673, 19.26], [0.501, 4.983, 19.26], [0.122, 1.545, 19.162], [8.166, 3.512, 17.951], [3.878, 3.233, 21.851], [8.066, 9.98, 18.07], [2.441, 6.731, 23.372], [5.292, 8.479, 21.364], [4.104, -0.279, 19.769], [9.13, -0.268, 21.846], [6.544, 4.981, 22.949], [2.764, 8.482, 21.557], [0.001, 3.234, 23.316], [3.879, 6.734, 21.848], [5.251, -0.267, 23.32], [-0.0, -0.268, 23.319], [9.602, 8.636, 17.725], [2.923, 6.876, 17.764], [4.834, 8.735, 14.587], [9.129, 6.732, 21.845], [7.134, 5.349, 17.932], [1.501, 4.222, 13.676], [9.03, 8.77, 13.952], [5.293, 3.323, 15.54], [5.638, 10.192, 12.585], [2.023, 5.015, 17.778], [5.455, 4.779, 19.173], [7.593, 5.704, 11.766], [8.81, 1.516, 15.43], [9.379, 3.274, 19.681], [1.816, 2.018, 14.341], [5.331, 5.107, 14.437], [3.137, 3.045, 15.613], [6.873, -0.295, 16.49], [7.437, 3.032, 16.151], [6.831, 7.861, 13.28], [3.088, 5.867, 13.755], [9.434, 5.223, 13.322], [-0.263, -0.185, 15.433], [5.963, 6.84, 15.711]]}, "notes_on_the_results": {"known_limit": "Where our DFT code holds a lanthanide's 4f shell in the core, it uses pslibrary's PAW files with an added f projector. That projector was set by agreement with VASP, so a repeat in VASP isn't wholly independent. "}, "run_times": ["melt and quench of 2 cells with the learned potential PET-MAD, 64 runs (164 atoms): 2,121 to 5,505 s each on 4 vCPUs (AMD EPYC, Intel Xeon).", "r²SCAN relaxation in our DFT code, 128 runs (164 atoms): 119 to 1,366 s each on 16 vCPUs (AMD EPYC, Intel Xeon).", "HSE06 single point in our DFT code, 4 runs (164 atoms): 464 to 1,400 s each on 16 vCPUs (AMD EPYC, Intel Xeon)."]}